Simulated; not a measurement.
{"formula": "La2ScCu3Ge4", "space_group": "P-4m2", "property": "plasma frequency and Fermi velocity", "method": {"name": "r²SCAN", "program": "The DFT code and BoltzTraP2 26.3.1", "known_error": "In our tests on 28 metals, its plasma frequencies missed the measured ones by 13% in the median and were mostly too high, most of all in the magnets Fe and FeSn, at 1.7 and 2.6 times the measured."}, "notes": ["The sums over the Fermi surface are at 300 K, without spin–orbit coupling. The plasma frequency is Drude's, unscreened. All electrons are taken to have one mean free path λ, which isn't calculated. Correlations that make electrons heavier are left out."], "caution": "Some of these results are doubtful; see the notes after them.", "values": {"plasma_frequency_eV": 2.3, "rms_fermi_velocity_1e5_m_per_s": 5.0, "resistivity_times_mean_free_path_1e-16_ohm_m2": 55.6, "lowest_plasma_frequency_eV": 0.9, "highest_plasma_frequency_eV": 2.74, "resistivity_times_mean_free_path_along_best_axis_1e-16_ohm_m2": 41.7, "resistivity_times_mean_free_path_along_worst_axis_1e-16_ohm_m2": 167}, "structure": {"cell": {"a": 4.293, "c": 10.581}, "sites": [["La", "2g", 0, 0.5, 0.2684], ["Sc", "1a", 0, 0, 0], ["Cu", "1b", 0.5, 0.5, 0], ["Cu", "2g", 0, 0.5, 0.6179], ["Ge", "1c", 0.5, 0.5, 0.5], ["Ge", "1d", 0, 0, 0.5], ["Ge", "2g", 0, 0.5, 0.8506]], "relaxed_in": "r²SCAN", "starting_structure": "a calculated one from the Alexandria database"}, "ground_state": {"method": "r²SCAN", "program": "dft", "energy_above_hull_meV_per_atom": 76, "magnetic_order": "none"}, "notes_on_the_results": {"notes": ["The plasma frequency is 2.74 eV in the ab plane and 0.90 along c, with a root mean square of 2.30. On their own k-mesh, these sums have 0.16 states per eV and atom at the Fermi level.", "The resistivity times λ is 41.7 × 10⁻¹⁶ Ω m² in the ab plane and 167 along c, with a harmonic mean of 55.6.", "These figures aren't quite converged: between the two densest k-meshes that were used, the lowest, the middle and the highest plasma frequency differ by 0.01, 0.17 and 0.17 eV, and their root mean square by 6%.", "A check of the slopes at some points suggests that the interpolation makes the plasma frequency about 6% too low.", "The remaining notes are on the crystal's structure and ground state.", "The ground state's bands, in r²SCAN, touch or overlap only slightly, and that functional can close a real gap."]}, "run_times": {"this_property": ["r²SCAN single point with band energies (10 atoms, 256 k-points, bands at 50 k-points): 29 s on 4 vCPUs (AMD EPYC).", "r²SCAN single point with band energies, 24 runs (10 atoms, 256 k-points): from 15 s (bands at 115 k-points) to 80 s (bands at 1,376 k-points) on 16 vCPUs, summing to 19 min.", "BoltzTraP2, band interpolation and Boltzmann transport, 5 runs (10 atoms, 6 bands): from 3 s (50 irreducible k-points) to 21 s (1,672 irreducible k-points) on 4 vCPUs (AMD EPYC), summing to 38 s.", "BoltzTraP2, band interpolation and Boltzmann transport, 2 runs (10 atoms, 6 bands): 91 s (4,554 irreducible k-points) and 13 min (12,386 irreducible k-points) on 32 vCPUs.", "Together these used 13 vCPU-hours."]}}